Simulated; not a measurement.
{"formula": "FeRu4Ga3", "space_group": "P4/mmm", "property": "relaxed structure and formation energy", "method": {"name": "r²SCAN", "program": "dft", "known_error": "On magnetic metals in our tests, it missed measured formation enthalpies by 0.08 eV per atom and volumes by 2% on average. Its competing phases and elements may have used any of our builds. Put on one zero, their energies agreed within 0.13 meV per atom in nine of ten, but about one magnetic run in fifty ended in another state."}, "notes": ["A learned potential took the relaxation's first steps, and DFT finished it. No distortion of lower symmetry was looked for, except any that an order of spins or orbitals brings, so the crystal may be unstable against one.", "The hull is built from a list of measured and predicted phases of these elements, in the same method. Most of those were relaxed by a learned potential and then loosely by DFT, which in a few left the potential's cell as it was.", "In our tests the cohesive energies of 22 transition metals missed by 0.4 eV per atom on average, and a compound carries its elements' errors in proportion.", "The states at the Fermi level are averaged over about 0.1 eV.", "A label such as Ru1 counts that element's sites, in the structure's order.", "r²SCAN puts the magnetic metals Cr, Fe and Co too low in energy beside many of their compounds, so one that has been made can seem unstable, most of all where that element is among its competing phases. In our tests, the formation energies of CoSb, Co₂P, Zr₂Co, HfCo₂, FeGe, FeSi and Cr₃Si lay about 0.1 to 0.2 eV per atom above measured ones, but those of Pt's alloys with Cr or Fe (CrPt₃, FePt, FePt₃ and Fe₃Pt) lay about as far below.", "r²SCAN can give a metal moments that are too large, or that the real one lacks, and can choose the wrong order."], "structure": {"cell": {"a": 2.988, "c": 11.952}, "sites": [["Fe", "1a", 0, 0, 0], ["Ru", "2h", 0.5, 0.5, 0.122], ["Ru", "2h", 0.5, 0.5, 0.3739], ["Ga", "1b", 0, 0, 0.5], ["Ga", "2g", 0, 0, 0.2495]], "relaxed_in": "r²SCAN", "before_relaxation": {"source": "a calculated one from the Alexandria database", "space_group": "P4/mmm", "cell": {"a": 3.02, "c": 12.027}, "sites": [["Fe", "1a", 0, 0, 0], ["Ru", "2h", 0.5, 0.5, 0.1205], ["Ru", "2h", 0.5, 0.5, 0.3735], ["Ga", "1b", 0, 0, 0.5], ["Ga", "2g", 0, 0, 0.2484]]}}, "values": {"formation_energy_eV_per_atom": -0.253, "energy_above_hull_meV_per_atom": 27, "cohesive_energy_eV_per_atom": 5.05, "band_gap_eV": 0.0, "states_at_fermi_level_per_eV_per_atom": 0.82, "unenhanced_sommerfeld_coefficient_mJ_per_K2_per_mol_of_atoms": 1.93, "density_g_per_cm3": 10.42, "volume_Å3_per_atom": 13.34, "magnetic_order": "antiferromagnetic", "kind_of_order_is_decided_in_this_method": true, "net_moment_μB_per_formula_unit": 0.0, "dimensions_of_bonding": 3, "is_polar": false, "nearest_neighbours_Å": {"Fe–Ru": 2.57, "Ru–Ga": 2.58}, "neighbours": {"Fe": "8 Ru at 2.57 Å, 2 Ga at 2.98 Å and 4 Fe at 2.99 Å", "Ru1": "4 Fe at 2.57 Å, 4 Ga at 2.60 Å and 6 Ru (1 at 2.92, 4 at 2.99 and 1 at 3.01 Å)", "Ru2": "8 Ga (4 at 2.58 and 4 at 2.60 Å) and 6 Ru (4 at 2.99 and 2 at 3.01 Å)", "Ga1": "8 Ru at 2.60 Å and 6 Ga at 2.99 Å", "Ga2": "8 Ru (4 at 2.58 and 4 at 2.60 Å), 1 Fe at 2.98 Å and 5 Ga at 2.99 Å"}, "lowest_mixture_of_other_formulas": [{"formula": "Ru2FeGa", "space_group": "Fm-3m", "share_of_atoms": 0.5, "formation_energy_eV_per_atom": -0.226, "structure_is_from": "the Materials Project"}, {"formula": "RuGa2", "space_group": "Fddd", "share_of_atoms": 0.375, "formation_energy_eV_per_atom": -0.439, "structure_is_from": "the Materials Project"}, {"formula": "Ru", "share_of_atoms": 0.125}], "energy_above_that_mixture_meV_per_atom": 25}, "notes_on_the_results": {"notes": ["The formation energy is relative to ferromagnetic bcc Fe, hcp Ru and α-Ga.", "The crystal lies 27 meV per atom above another structure of this formula, one built by analogy with a form of MnRu₄Ga₃, in space group I4/mmm. That structure has a formation energy of −0.280 eV per atom and 13.3 Å³ per atom, and is listed with 8 atoms in its primitive cell. On its own mesh of k-points, that structure's gap is zero in r²SCAN."]}, "run_times": {"relaxation_and_ground_state": ["The learned potential PET-OMat, first guess at the structure, which DFT may not use (8 atoms): 13 s on 4 vCPUs (AMD EPYC).", "r²SCAN single point, 10 runs: from 12 s (8 atoms, 392 k-points, light settings) to 71 s (16 atoms, 196 k-points, spin-polarised, light settings) on 4 vCPUs (Intel Xeon), summing to 5.6 min.", "r²SCAN single point, 6 runs (spin-polarised): from 8 s (16 atoms, 200 k-points, light settings) to 78 s (32 atoms, 216 k-points) on 16 vCPUs (AMD EPYC), summing to 2.7 min.", "r²SCAN relaxation, 4 runs (spin-polarised): from 10 s (8 atoms, 324 k-points, 5 steps) to 36 s (32 atoms, 120 k-points, 4 steps) on 16 vCPUs, summing to 81 s.", "r²SCAN single point with band energies (32 atoms, 216 k-points, bands at 135 k-points, spin-polarised): 86 s on 16 vCPUs (AMD EPYC).", "Together these used 1.8 vCPU-hours."]}}